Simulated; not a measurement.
{"material": "Cu₁₁Sb₃ with Zn on 4 of 22 Cu sites and In on 2 of 6 Sb sites", "family": "alloyed compounds of solder joints and wire bonds", "design": {"compound": "Cu11Sb3", "pad_additive": "Zn", "pad_percent": 20, "solder_additive": "In", "solder_percent": 30}, "formula": "Cu9Zn2Sb2In", "started_from": "a structure of the plain compound from a list of calculated crystals, which a learned potential may have relaxed", "space_group_of_that_start": "Amm2", "method": "r²SCAN, at 0 K, with the cell and atoms relaxed and without spin–orbit coupling", "check_against_measurements": {"summary": "For plain compounds the change of volume passed its check against diffraction, where differences between two missed by 1.6 percentage points (root mean square, 106 crystals), or 2.1 for those of Fe and Co (19). So did an additive's effect on it in alloys without Fe or Co, missing by 0.8 in 10 series. The heat was compared with calorimetry on 52 crystals, and on 11 additions, whose effects it missed by 3.7 kJ for each mole of atoms, against a bar of 2.5, and the energy above rivals is unchecked.", "properties": {"change of volume": {"bar": "missed, with an error in an additive's effect of 1.01 percentage points in alloys with Fe or Co, the only ones that missed, against a bar of 1 and 1.7 for predicting no change", "least_change_taken_as_resolved": "2.2 percentage points"}, "heat of reaction": {"bar": "missed, with an error in a change of 11 kJ for each mole of atoms, against a bar of 8 and 27 for predicting no change", "least_change_taken_as_resolved": "11.1 kJ/mol of atoms"}}}, "warnings": "The compound is in the lowest of the ordered structures that were tried, which isn't always the one that is known, and it may form only when hot or under pressure. Most measured compounds of Cu, Ni, Fe and Co give out more heat than is calculated, so a positive heat needn't mean that one doesn't form. The rivals are the elements and a list of binary compounds, calculated in the same way, with no solid solutions or ternary compounds. Phonons aren't tested.", "volume_change_on_forming_from_the_solid_elements_percent": -9.39, "heat_of_formation_kJ_per_mole_of_atoms": 3.49, "energy_above_its_rivals_kJ_per_mole_of_atoms": 9.91, "rivals_lowest_mixture_by_shares_of_the_atoms": {"Cu": 0.5, "Sb": 0.071, "CuZn": 0.286, "InSb": 0.143}, "largest_move_of_an_atom_on_relaxing_angstrom": 0.31, "largest_strain_of_the_cells_shape_percent": 2.3, "passes_the_test_of_stability": true, "test_of_stability": "On relaxing, no atom moves by over 0.6 Å and the cell's shape strains by at most 12%. The crystal also lies at most 5 kJ for each mole of atoms above its rivals, or, if the compound without additives already lies above its own rivals, at most 5 kJ more than that.", "volume_cubic_angstrom_per_atom": 14.322, "density_g_per_cm3": 8.787, "structure_before_relaxing": {"cell_angstrom": [[4.8278, -4.3266, 0.0], [4.8278, 4.3266, 0.0], [-2.4139, 0.0, 9.6388]], "symbols": ["Cu", "Cu", "Cu", "Cu", "Cu", "Cu", "Cu", "Zn", "Zn", "Cu", "Cu", "Sb", "In", "Sb", "Cu", "Cu", "Cu", "Cu", "Cu", "Cu", "Cu", "Zn", "Zn", "Cu", "Cu", "Sb", "Sb", "In"], "fractional_positions": [[0.40175, 0.40175, -0.0], [0.21148, 0.21148, 0.14589], [0.13853, 0.13853, 0.85411], [0.27676, 0.27676, 0.42789], [0.06282, 0.06282, 0.57211], [0.61385, 0.11385, 0.14662], [0.54054, 0.04054, 0.85338], [0.68634, 0.18634, 0.43983], [0.46643, 0.96643, 0.56017], [0.4226, 0.9226, 0.2955], [0.27485, 0.77485, 0.7045], [0.33274, 0.83274, -0.0], [0.49356, 0.49356, 0.29163], [0.34775, 0.34775, 0.70837], [0.90175, 0.90175, -0.0], [0.71148, 0.71148, 0.14589], [0.63853, 0.63853, 0.85411], [0.77676, 0.77676, 0.42789], [0.56282, 0.56282, 0.57211], [0.11385, 0.61385, 0.14662], [0.04054, 0.54054, 0.85338], [0.18634, 0.68634, 0.43983], [0.96643, 0.46643, 0.56017], [0.9226, 0.4226, 0.2955], [0.77485, 0.27485, 0.7045], [0.83274, 0.33274, -0.0], [0.99356, 0.99356, 0.29163], [0.84775, 0.84775, 0.70837]]}, "structure_after_relaxing": {"cell_angstrom": [[4.9242, -4.2221, 0.0068], [4.9242, 4.2221, 0.0068], [-2.4489, 0.0, 9.6408]], "symbols": ["Cu", "Cu", "Cu", "Cu", "Cu", "Cu", "Cu", "Zn", "Zn", "Cu", "Cu", "Sb", "In", "Sb", "Cu", "Cu", "Cu", "Cu", "Cu", "Cu", "Cu", "Zn", "Zn", "Cu", "Cu", "Sb", "Sb", "In"], "fractional_positions": [[0.40577, 0.40577, 0.00286], [0.22337, 0.22337, 0.14283], [0.14256, 0.14256, 0.85453], [0.26843, 0.26843, 0.42595], [0.0549, 0.0549, 0.57245], [0.61956, 0.11896, 0.13903], [0.54968, 0.05004, 0.86028], [0.66549, 0.16719, 0.45862], [0.44335, 0.93076, 0.54191], [0.43039, 0.93164, 0.28302], [0.28828, 0.79084, 0.71779], [0.33767, 0.83585, 3e-05], [0.49486, 0.49486, 0.29168], [0.34852, 0.34852, 0.71095], [0.90469, 0.90469, -0.00423], [0.71714, 0.71714, 0.1482], [0.65222, 0.65222, 0.85522], [0.76669, 0.76669, 0.42412], [0.55465, 0.55465, 0.57693], [0.11896, 0.61956, 0.13903], [0.05004, 0.54968, 0.86028], [0.16719, 0.66549, 0.45862], [0.93076, 0.44335, 0.54191], [0.93164, 0.43039, 0.28302], [0.79084, 0.28828, 0.71779], [0.83585, 0.33767, 3e-05], [0.99532, 0.99532, 0.28905], [0.85118, 0.85118, 0.7081]]}, "additives_sites": "One ordered arrangement, the lowest that the learned potential PET-MAD found on relaxing candidates. It also gave the starting volume.", "run_times": ["search of arrangements with the learned potential PET-MAD (28 atoms): 122 s on 16 vCPUs (Intel Xeon).", "r²SCAN relaxation of the cell, 2 runs (28 atoms): 667 to 1,383 s each on 16 vCPUs (Intel Xeon).", "r²SCAN bands in the DFT code (28 atoms): 142 s on 16 vCPUs (AMD EPYC)."]}